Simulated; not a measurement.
{"material": "amorphous In₄₀Ga₂₆Sn₂₃Zn₁₁ oxide", "nominal_atomic_percent": {"Ga": 10.16, "In": 15.62, "O": 60.94, "Sn": 8.98, "Zn": 4.3}, "how_its_cells_were_made": "The learned potential PET-MAD-S 1.6 cooled 6 melts of about 101 atoms (starting temperature 3500 to 4200 K) at 76 to 230 K/ps, with its pressure corrected to DFT's, to 45% of their starting temperature, and then to 300 K in a few ps. VASP, in r²SCAN+rVV10 without spin, then relaxed each glass's atoms and volume at 0 K. Springs kept the hot anions from pairing. So fast a quench leaves more disorder than a real glass has, and the composition may really crystallise or unmix.", "cell": "Number 3 of 5. One cell's values scatter about the glass's.", "atoms_in_the_cell": {"Ga": 11, "In": 15, "O": 61, "Sn": 9, "Zn": 4}, "structure": {"method": "A learned potential's quench, last relaxed in r²SCAN+rVV10 by our DFT code.", "cubic_cell_side_angstrom": 10.903, "positions_angstrom": {"Ga": [[3.14, 1.94, 6.08], [5.27, 3.16, 8.84], [4.72, 0.27, 0.83], [6.18, 5.11, 2.57], [0.1, 10.89, 2.31], [9.64, 7.54, 10.0], [6.82, 1.61, 6.21], [10.78, 8.55, 5.02], [6.24, 8.5, 9.56], [4.92, 10.05, 6.8], [3.09, 9.23, 9.65]], "In": [[2.47, 1.74, 9.74], [1.52, 10.51, 6.94], [0.29, 3.12, 0.64], [8.3, 6.05, 4.81], [8.1, 8.73, 7.27], [7.46, 5.22, 8.72], [5.46, 7.58, 4.51], [3.25, 10.05, 3.66], [10.14, 1.86, 6.34], [1.91, 2.12, 3.35], [0.21, 4.91, 5.0], [8.08, 10.15, 4.46], [7.18, 0.93, 8.92], [6.91, 2.68, 0.77], [2.83, 7.27, 6.94]], "O": [[1.46, 9.85, 8.98], [4.47, 9.73, 1.95], [1.19, 4.06, 9.77], [4.94, 1.96, 1.6], [0.16, 6.72, 9.22], [7.01, 3.38, 2.79], [4.32, 9.14, 5.19], [9.15, 3.6, 1.16], [1.73, 5.65, 6.2], [2.42, 8.09, 2.83], [1.48, 8.72, 5.9], [9.45, 9.03, 8.95], [0.62, 1.35, 10.48], [6.42, 10.79, 5.69], [7.02, 3.11, 9.62], [7.38, 8.06, 5.25], [7.5, 8.65, 0.04], [10.79, 3.8, 6.81], [10.73, 1.84, 2.56], [3.72, 1.34, 4.26], [7.64, 5.13, 6.63], [4.3, 6.3, 5.72], [7.65, 9.53, 2.57], [3.84, 8.8, 7.93], [10.26, 10.14, 0.79], [1.28, 1.39, 5.45], [8.59, 5.94, 10.28], [5.57, 1.72, 7.74], [8.82, 0.58, 10.08], [7.91, 6.16, 2.44], [3.21, 5.8, 0.73], [1.9, 0.15, 2.5], [9.49, 9.56, 5.94], [7.08, 7.31, 8.43], [8.27, 1.68, 7.29], [2.69, 5.92, 8.62], [5.45, 4.8, 8.1], [0.45, 5.24, 1.11], [10.0, 7.54, 0.98], [2.28, 2.8, 1.3], [4.02, 3.06, 10.12], [6.32, 5.6, 4.39], [2.42, 2.54, 7.81], [3.49, 0.3, 6.86], [6.38, 0.37, 10.88], [9.37, 4.28, 4.08], [10.23, 6.82, 4.79], [6.28, 2.95, 5.19], [10.8, 0.56, 7.77], [5.83, 4.63, 0.77], [1.64, 4.1, 3.8], [3.57, 0.05, 10.3], [4.4, 4.32, 3.04], [6.41, 9.85, 8.19], [8.07, 1.22, 1.88], [4.66, 8.3, 10.45], [10.64, 9.4, 3.37], [2.12, 8.09, 0.08], [5.38, 7.11, 2.41], [3.83, 3.67, 5.94], [8.84, 1.29, 4.66]], "Sn": [[10.6, 10.67, 9.61], [1.6, 6.06, 10.39], [3.76, 7.77, 1.34], [9.39, 5.61, 1.21], [8.86, 2.61, 3.11], [3.93, 3.91, 1.08], [1.59, 4.36, 7.8], [8.14, 10.45, 0.82], [5.64, 4.65, 6.09]], "Zn": [[5.22, 2.47, 3.58], [0.67, 8.19, 1.9], [3.18, 4.95, 4.55], [7.15, 7.84, 1.78]]}}, "density": {"method": "The volume that VASP's r²SCAN+rVV10 gave after the learned potential's quench.", "known_error": "It was 4% from the measured density (root mean square) in 45 oxide glasses and dense films.", "g_per_cm3": 6.14}, "thermal_conductivity": {"method": "Calculated by the harmonic theory of Allen and Feldman, in r²SCAN+rVV10 without spin, by our plane-wave PAW DFT code. That relaxed the cell's atoms again at its volume, to 0.003 eV/Å, and found its force constants by perturbation theory, at 500 eV and Γ. They were interpolated to 4×4×4 wavevectors, with the long-ranged forces of the Born charges. A mode's diffusivity sums its couplings to the others by the heat flux, and we gave that sum's delta function a Gaussian's standard deviation of 1 meV, which is four spacings of the lower half of the modes. The modes have Bose–Einstein statistics, and the structure is frozen at every temperature. Anharmonicity, the long free paths of sound waves, any electrons' heat and a film's interfaces are left out.", "known_error": "It usually reads low, and it failed its check on films. For about 55 bulk oxide glasses at room temperature, it gave a median 0.8 of the measured value, and 0.65 to 1.1 for eight in ten. About a quarter of those were measured as diffusivities, which we multiplied by our own heat capacities. For 19 oxide and nitride films the median was 0.8 too, but that range was 0.5 to 1.6, and it predicted the changes between one laboratory's films no better than assuming none. In–Zn and In–Ga–Zn oxides read 0.45 to 0.75, and no oxide of Hf or Zr could be checked. Other temperatures are nearly unchecked, and the cold values can be much lower still, as Si₃N₄'s was at 100 K.", "cautions": ["Some of these results are doubtful; see the notes after them."], "at_300_k_w_per_m_k": 0.74, "along_x_y_and_z_at_300_k_w_per_m_k": [0.75, 0.732, 0.739], "by_temperature_w_per_m_k": {"100 K": 0.415, "150 K": 0.545, "200 K": 0.634, "250 K": 0.697, "300 K": 0.74, "400 K": 0.794, "500 K": 0.823, "600 K": 0.841}, "notes_on_the_results": {"cautions": ["In this cell, the Bragg reflections are near or over our limit for a glass, so there may be some crystalline order."]}}, "dielectric_response": {"method": "Perturbation theory in r²SCAN+rVV10 by our DFT code, on a shifted 2×2×2 mesh, with the ions' part from the harmonic modes at Γ. One soft mode can dominate that part in a cell.", "known_error": "These weren't themselves checked against measurements. In 356 oxide cells both constants were a median 2% above those of a method in VASP, whose static constant erred by about 25% against measured oxides. That one was 1.6 to 1.8 times too high for five of nine films with much La or Zr, and only 0.4 to 0.6 of the four highest measured constants, those of Nb₂O₅, SrTa₂O₆, LaLuO₃ and a bismuth borate.", "electronic_dielectric_constant": 4.06, "static_dielectric_constant": 13.2, "mean_born_charges_e": {"Ga": 2.97, "In": 3.23, "O": -2.06, "Sn": 3.97, "Zn": 2.17}}, "notes_on_the_results": {"remarks": ["1 of the 6 melts showed Bragg peaks at first, and ended amorphous only when cooled again, faster.", "One melt gave no relaxation. The relaxation stalled."]}, "run_times": ["r²SCAN+rVV10 relaxation, perturbation theory with a field and Allen–Feldman sums in our DFT code (100 atoms): 645 s on 16 vCPUs (AMD EPYC)."]}